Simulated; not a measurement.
{"formula": "Pd5PtAu6", "space_group": "Immm", "property": "Mössbauer parameters", "of": {"nucleus": "197Au"}, "method": {"name": "r²SCAN", "program": "dft", "known_error": "Those of linear gold(I) were 11 to 38% too small, and those of square-planar gold(III) up to 1.9 mm/s off, most of all where the measured one is near zero."}, "notes": ["Spin–orbit coupling is left out, which can move the gradients at and beside Pt and Au. In our tests it moved some heavy elements' by next to nothing, and Bi's in Bi₂Se₃ by over half.", "Where the asymmetry is near 1, the signs and Vzz's axis say little."], "caution": "Some of these results are doubtful; see the notes after them.", "values": {"sites": {"Au1": {"isomer_shift_mm_per_s": null, "quadrupole_splitting_mm_per_s": 0.23, "Vzz_1e21_V_per_m2": 1.95, "asymmetry": 0.84, "Vzz_axis": "along c"}, "Au2": {"isomer_shift_mm_per_s": null, "quadrupole_splitting_mm_per_s": -0.17, "Vzz_1e21_V_per_m2": -1.5, "asymmetry": 0.48, "Vzz_axis": "at 72° to its shortest bond (to Au)"}}}, "structure": {"cell": {"a": 4.01, "b": 8.055, "c": 12.021}, "sites": [["Pd", "2a", 0, 0, 0], ["Pd", "4i", 0, 0, 0.3348], ["Pd", "4j", 0.5, 0, 0.1677], ["Pt", "2d", 0.5, 0, 0.5], ["Au", "4h", 0, 0.2521, 0.5], ["Au", "8l", 0, 0.249, 0.1669]], "relaxed_in": "r²SCAN", "starting_structure": "a calculated one from the Alexandria database"}, "ground_state": {"method": "r²SCAN", "program": "dft", "energy_above_hull_meV_per_atom": 34, "magnetic_order": "none"}, "notes_on_the_results": {"notes": ["The parameters are for atoms at rest. Velocities are for the γ ray of 77.3 keV. The splitting has the sign of eQVzz, for the ground level's tabulated quadrupole moment Q of +547 mb (Stone, IAEA, INDC(NDS)-0833, 2021). A site's number counts its element's sites in the structure's order.", "At Au1 the isomer shift comes out as +0.04 mm/s.", "At Au1, a coarser mesh of k-points changes the quadrupole splitting by 0.02 mm/s.", "At Au2 the isomer shift comes out as +0.09 mm/s.", "At Au2, a coarser mesh of k-points changes the quadrupole splitting by 0.02 mm/s.", "By Löwdin's projections in the DFT code, Au1's d orbitals hold 9.72 electrons, and dxy + dx²−y² − (dxz + dyz)/2 − dz² is 0.00, with z along the axis of Vzz; Au2's d orbitals hold 9.72 electrons, and dxy + dx²−y² − (dxz + dyz)/2 − dz² is 0.00, with z along the axis of Vzz. These counts move charge from anions to cations, so they compare only between sites with like neighbours, and to about 0.03 electron. A positive imbalance makes Vzz more positive, but uneven p orbitals, which aren't counted, often outweigh it.", "The isomer shift is against a source in Pt, from the density at the nucleus by a straight line that is fitted to the measured shifts of 12 sites. It misses those by nearly a fifth of their range, so the shift isn't given as a value."]}, "run_times": {"this_property": ["r²SCAN single point with electric field gradients (12 atoms, 1,080 k-points): 58 s on 4 vCPUs (Intel Xeon).", "r²SCAN single point with electric field gradients on a coarser k-mesh as a check (12 atoms, 432 k-points): 36 s on 4 vCPUs (Intel Xeon).", "r²SCAN single point (12 atoms, 432 k-points): 72 s on 4 vCPUs (Intel Xeon).", "Together these used 11 vCPU-minutes."]}}